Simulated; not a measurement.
{"formula": "Sr2CaRh3O8", "space_group": "R3m", "property": "electric field gradients and quadrupole couplings", "method": {"name": "r²SCAN", "program": "dft", "known_error": "In our tests on 74 crystals, none a known magnet or with a U, 83 quadrupole couplings lay typically 10% from the measured ones, but small ones can be far off, and in four salts with nearly degenerate d orbitals Fe's Mössbauer splittings were mostly 1.6 to 3 times too large."}, "notes": ["The gradients are for atoms at rest. Vzz is the tensor's principal value of largest size. A coupling is the size of eQVzz/h, for the isotope's tabulated quadrupole moment Q (Stone, IAEA, INDC(NDS)-0833, 2021). A site's number counts its element's sites in the structure's order.", "The gradients are those of the magnetic state, whose order, uneven filling of the orbitals or slight distortion can give a site a gradient or an asymmetry that the structure's symmetry forbids. Where it makes a site's atoms differ, the largest is given. An NQR line leaves out the hyperfine field of that order, which would split it.", "The remaining notes are on the crystal's structure and ground state.", "r²SCAN can choose the wrong magnetic order, or give one to a crystal that really has none."], "caution": "Some of these results are doubtful; see the notes after them.", "structure": {"cell": {"a": 6.434, "c": 16.354}, "sites": [["Sr", "3a", 0, 0, 0], ["Sr", "3a", 0, 0, 0.3805], ["Ca", "3a", 0, 0, 0.6154], ["Rh", "9b", 0.1674, 0.8326, 0.8345], ["O", "3a", 0, 0, 0.2294], ["O", "3a", 0, 0, 0.7698], ["O", "9b", 0.1477, 0.8523, 0.1075], ["O", "9b", 0.1806, 0.8194, 0.5628]], "relaxed_in": "r²SCAN", "starting_structure": "a calculated one from the Alexandria database"}, "values": {"sites": {"Sr1": {"Vzz_1e21_V_per_m2": -14.3, "asymmetry": 0.0, "isotope": "87Sr", "quadrupole_coupling_size_MHz": 105, "highest_NQR_line_MHz": 17.5}, "Sr2": {"Vzz_1e21_V_per_m2": -4.23, "asymmetry": 0.0, "isotope": "87Sr", "quadrupole_coupling_size_MHz": 31.2, "highest_NQR_line_MHz": 5.2}, "Ca": {"Vzz_1e21_V_per_m2": 0.81, "asymmetry": 0.0, "isotope": "43Ca", "quadrupole_coupling_size_MHz": 0.795, "highest_NQR_line_MHz": 0.17}, "Rh": {"Vzz_1e21_V_per_m2": 5.25, "asymmetry": 0.17}, "O1": {"Vzz_1e21_V_per_m2": -6.31, "asymmetry": 0.0, "Vzz_axis": "along c", "isotope": "17O", "quadrupole_coupling_size_MHz": 3.91, "highest_NQR_line_MHz": 1.17}, "O2": {"Vzz_1e21_V_per_m2": -4.5, "asymmetry": 0.0, "Vzz_axis": "along c", "isotope": "17O", "quadrupole_coupling_size_MHz": 2.78, "highest_NQR_line_MHz": 0.835}, "O3": {"Vzz_1e21_V_per_m2": -8.69, "asymmetry": 0.85, "Vzz_axis": "at 86° to its shortest bond (to Rh)", "isotope": "17O", "quadrupole_coupling_size_MHz": 5.38, "highest_NQR_line_MHz": 1.46}, "O4": {"Vzz_1e21_V_per_m2": -8.44, "asymmetry": 0.72, "Vzz_axis": "at 87° to its shortest bond (to Rh)", "isotope": "17O", "quadrupole_coupling_size_MHz": 5.22, "highest_NQR_line_MHz": 1.45}}}, "ground_state": {"method": "r²SCAN", "program": "dft", "energy_above_hull_meV_per_atom": 128, "magnetic_order": "antiferromagnetic"}, "notes_on_the_results": {"notes": ["By Löwdin's projections, O1's p orbital along the axis of Vzz holds 1.71 electrons, and the two across it 1.59 each on average; O3's p orbital along the axis of Vzz holds 1.76 electrons, and the two across it 1.58 each on average; O4's p orbital along the axis of Vzz holds 1.77 electrons, and the two across it 1.59 each on average. These counts move charge from anions to cations, so they compare only between sites with like neighbours, and to about 0.03 electron. In our tests an imbalance of under 0.2 electron followed the gradient poorly.", "Where the asymmetry is near 1, Vzz's sign and axis say little.", "The remaining notes are on the crystal's structure and ground state.", "In r²SCAN, a gap as narrow as this crystal's is often half the real one, or less."]}, "run_times": {"this_property": ["r²SCAN single point with electric field gradients (28 atoms, 256 k-points, spin-polarised): 41 s on 16 vCPUs (AMD EPYC).", "r²SCAN single point (28 atoms, 256 k-points, spin-polarised): 61 s on 16 vCPUs (AMD EPYC).", "Together these used 27 vCPU-minutes."]}}